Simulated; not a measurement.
{"formula": "ZrAu3Zn", "space_group": "C2/m", "property": "Mössbauer parameters", "of": {"nucleus": "197Au"}, "method": {"name": "r²SCAN", "program": "dft", "known_error": "Those of linear gold(I) were 11 to 38% too small, and those of square-planar gold(III) up to 1.9 mm/s off, most of all where the measured one is near zero."}, "notes": ["Spin–orbit coupling is left out, which can move the gradients at and beside Au. In our tests it moved some heavy elements' by next to nothing, and Bi's in Bi₂Se₃ by over half.", "Where the asymmetry is near 1, the signs and Vzz's axis say little.", "The line was fitted to shifts from −1.47 to +2.45 mm/s, so one outside that range may be further off."], "structure": {"cell": {"a": 14.506, "b": 4.921, "c": 4.959, "beta": 92.46}, "sites": [["Zr", "4i", 0.1503, 0, 0.2718], ["Au", "4i", 0.051, 0, 0.7573], ["Au", "4i", 0.2496, 0, 0.7864], ["Au", "4i", 0.4483, 0, 0.7488], ["Zn", "4i", 0.3579, 0, 0.2597]], "relaxed_in": "r²SCAN", "starting_structure": "a calculated one from the Alexandria database"}, "values": {"sites": {"Au1": {"isomer_shift_mm_per_s": null, "quadrupole_splitting_mm_per_s": -0.67, "Vzz_1e21_V_per_m2": -5.64, "asymmetry": 0.87, "Vzz_axis": "along a (along its bonds to Au and Zr)"}, "Au2": {"isomer_shift_mm_per_s": null, "quadrupole_splitting_mm_per_s": -1.08, "Vzz_1e21_V_per_m2": -10.1, "asymmetry": 0.26, "Vzz_axis": "at 36° to its shortest bond (to Zn)"}, "Au3": {"isomer_shift_mm_per_s": null, "quadrupole_splitting_mm_per_s": -1.01, "Vzz_1e21_V_per_m2": -9.04, "asymmetry": 0.56, "Vzz_axis": "at 48° to its shortest bond (to Zn)"}}}, "ground_state": {"method": "r²SCAN", "program": "dft", "energy_above_hull_meV_per_atom": 13, "magnetic_order": "none"}, "notes_on_the_results": {"notes": ["The parameters are for atoms at rest. Velocities are for the γ ray of 77.3 keV. The splitting has the sign of eQVzz, for the ground level's tabulated quadrupole moment Q of +547 mb (Stone, IAEA, INDC(NDS)-0833, 2021). A site's number counts its element's sites in the structure's order.", "At Au1 the isomer shift comes out as +3.61 mm/s.", "At Au2 the isomer shift comes out as +4.10 mm/s.", "At Au3 the isomer shift comes out as +2.75 mm/s.", "By Löwdin's projections in the DFT code, Au1's d orbitals hold 9.64 electrons, and dxy + dx²−y² − (dxz + dyz)/2 − dz² is +0.05, with z along the axis of Vzz; Au2's d orbitals hold 9.60 electrons, and dxy + dx²−y² − (dxz + dyz)/2 − dz² is 0.00, with z along the axis of Vzz; Au3's d orbitals hold 9.69 electrons, and dxy + dx²−y² − (dxz + dyz)/2 − dz² is +0.01, with z along the axis of Vzz. These counts move charge from anions to cations, so they compare only between sites with like neighbours, and to about 0.03 electron. A positive imbalance makes Vzz more positive, but uneven p orbitals, which aren't counted, often outweigh it.", "The isomer shift is against a source in Pt, from the density at the nucleus by a straight line that is fitted to the measured shifts of 12 sites. It misses those by nearly a fifth of their range, so the shift isn't given as a value.", "The remaining notes are on the crystal's structure and ground state.", "The crystal's relaxation began in space group P-1 with 10 atoms in the primitive cell, and ended within 0.03 Å of the higher symmetry of space group C2/m."]}, "run_times": {"this_property": ["r²SCAN single point with electric field gradients (10 atoms, 2,268 k-points): 2.7 min on 16 vCPUs (Intel Xeon).", "r²SCAN single point with electric field gradients on a coarser k-mesh as a check (10 atoms, 1,078 k-points): 96 s on 16 vCPUs (Intel Xeon).", "r²SCAN single point (10 atoms, 490 k-points): 60 s on 16 vCPUs (Intel Xeon).", "Together these used 85 vCPU-minutes."]}}